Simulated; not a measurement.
{"formula": "Ni4Rh4Cu", "space_group": "I4/mmm", "property": "optical response and colour of a metal", "method": {"name": "r²SCAN", "program": "dft", "known_error": "In our tests on 21 metals, its reflectance near 633 nm missed the measured one by 4 percentage points in the median, but by 19 to 28 in copper, TiN and AuAl₂, and in an earlier test by 38 in VN."}, "notes": ["The spectrum is that of independent particles, without local fields or spin–orbit coupling. The free electrons' damping isn't calculated, but taken as 0.1 eV. The transitions between bands are smeared by 0.1 eV, and their lifetimes, which would smooth peaks and dips, are left out.", "A reflectance is a flat surface's at normal incidence, and the colour is that of its mirror reflection in daylight. They and ε are means over polarisations. The film is free-standing and has that mean ε, and the sunlight is AM1.5G. The sphere is far smaller than the wavelength, and a value for a range is a mean over photon energy.", "These are the figures of the magnetic order that is given, and can change much with that order. The plasma energy and colour can be far off if the moments are false.", "The lowest plasmon is taken as the first energy at which ε₁ rises through zero with an ε₂ under 2, or under 5 if that zero is sharp.", "The remaining notes are on the crystal's structure and ground state.", "r²SCAN can give a metal moments that are too large, or that the real one lacks, and can choose the wrong order."], "caution": "The crystal's structure or ground state is in some doubt; see the notes after the results.", "structure": {"cell": {"a": 7.82, "c": 3.632}, "sites": [["Ni", "8i", 0.3402, 0, 0], ["Rh", "8h", 0.3319, 0.3319, 0], ["Cu", "2a", 0, 0, 0]], "relaxed_in": "r²SCAN", "starting_structure": "a calculated one from the Alexandria database"}, "values": {"unscreened_plasma_energy_of_free_electrons_eV": 4.7, "least_unscreened_plasma_energy_over_polarisations_eV": 4.55, "polarisation_of_plasmon_and_onset": "none, as they are those of the mean ε", "lowest_plasmon_eV": null, "interband_onset_eV": null, "reflectance_percent": {"450 nm": 67, "550 nm": 71, "633 nm": 73, "650 nm": 73}, "permittivity_at_633_nm": {"ε1": -19, "ε2": 29}, "interband_ε2": {"0.5 eV": 104, "0.75 eV": 90, "1 eV": 78, "1.25 eV": 58, "1.5 eV": 46, "2 eV": 28, "3 eV": 15, "5 eV": 5.5}, "plasmonic_quality_−ε1/ε2_at_633_nm": 0.65, "colour_CIELAB": {"L*": 88, "a*": 0, "b*": 3, "C*": 3}, "sunlight_absorbed_by_an_opaque_piece_percent": 27, "daylight_through_a_10_nm_film_percent": 15, "width_of_hyperbolic_range_eV": 0.0, "absorption_of_a_small_sphere_in_water_um2_per_um3": {"400 to 700 nm": 11, "700 to 1350 nm": 2.5}, "mean_interband_ε2_from_800_to_2500_nm": 73}, "ground_state": {"method": "r²SCAN", "program": "dft", "energy_above_hull_meV_per_atom": 35, "magnetic_order": "ferromagnetic"}, "notes_on_the_results": {"notes": ["The free electrons' plasma energy is 4.70 eV (4.5 across c and 5.0 along c). The mean ε₁ first rises through zero at 8.52 eV, but with an ε₂ of 2.3 that is too damped to count as a plasmon. With such a loss a zero counts only if its width is under a fifth of its energy, and this one's width is 6.00 eV. The mean ε has no plasmon up to 24 eV.", "The mean ε₂ of the transitions between bands is already over 1 at 0.3 eV, the lowest energy that is looked at, so no onset is given.", "At 633 nm, depending on the polarisation, it reflects 72% across c and 75% along c, a contrast of 3 points.", "The absorption of a small sphere of it in water has no strong, clear peak between 0.5 and 5 eV, but rises to 98 μm² per μm³ by 5 eV. The sphere's plasmon needs ε₁ near −3.5 and a small ε₂.", "The remaining notes are on the crystal's structure and ground state.", "The ground state leaves out spin–orbit coupling, which is strong on Rh, and can change or remove the moments, and with them the order and any gap."]}, "run_times": {"this_property": ["r²SCAN single point with independent-particle optics (9 atoms, 1,029 k-points, 162 bands, k·p interpolation between the k-points, spin-polarised): 73 s on 16 vCPUs (AMD EPYC)."]}}